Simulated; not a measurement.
{"formula": "Cs2Bi3", "space_group": "Fmmm", "property": "Bader charges", "method": {"name": "r²SCAN+rVV10, with Bader's analysis of the density", "program": "our DFT code", "known_error": "In our tests on over 100 crystals, our DFT code's and VASP's mean charges of an element differed by 0.01 e in the median, and by about 0.3 e at most, in perchlorates, where our DFT code's match a calculation with all the electrons."}, "notes": ["Sites are numbered by element in the order of the structure's list, and are given only where an element's atoms differ by 0.05 e or more.", "A Bader charge is not an oxidation state: in a salt it's usually smaller, and in an alloy it also counts how the atoms share the space.", "Our own script averages the atoms' charges, and gives any maximum of the density on a bond between two like atoms of a non-metal or metalloid to those atoms.", "Electrons between the atoms, as in an electride, count as an atom's unless the density has a maximum there.", "The values leave out spin–orbit coupling."], "caution": "The crystal's structure or ground state is in some doubt; see the notes after the results.", "values": {"mean_charges_e": {"Cs": 0.69, "Bi": -0.46}, "charges_of_unlike_sites_e": {"Bi1": -0.52, "Bi2": -0.43}, "mean_basin_volumes_Å3": {"Cs": 42.6, "Bi": 48.7}}, "structure": {"cell": {"a": 9.109, "b": 12.285, "c": 16.54}, "sites": [["Cs", "8f", 0.25, 0.25, 0.25], ["Cs", "8h", 0, 0.2258, 0], ["Bi", "8i", 0, 0, 0.1765], ["Bi", "16n", 0.287, 0, 0.0897]], "relaxed_in": "r²SCAN+rVV10", "starting_structure": "a calculated one, made by putting other elements into a structure from the Materials Project or the Crystallography Open Database and relaxing it with the learned potential PET-OMat"}, "ground_state": {"method": "r²SCAN+rVV10", "program": "our DFT code", "energy_above_hull_meV_per_atom": 18, "magnetic_order": "none"}, "notes_on_the_results": {"notes": ["The remaining notes are on the crystal's structure and ground state.", "The ground state's bands, in r²SCAN+rVV10, touch or overlap only slightly, and that functional can close a real gap.", "Spin–orbit coupling takes the ground state's density of states at the Fermi level from 0.05 to 0.07 per eV per atom."]}, "run_times": {"this_property": ["Our DFT code, r²SCAN+rVV10 single point with Bader charges (10 atoms, 192 k-points): 17 s on 16 vCPUs (Intel Xeon)."]}}